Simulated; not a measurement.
{"material": "amorphous Ni₅₇Zr₃₅Si₈", "family": "amorphous metals", "design": {"base": "Ni", "second": "Zr", "second_percent": 35, "third": "Si", "third_percent": 8, "fourth": null, "fourth_percent": 0}, "nominal_atomic_percent": {"Ni": 57.0, "Si": 8.0, "Zr": 35.0}, "method": "One cell of this glass, which learned potentials quenched from the melt and DFT then relaxed. One cell's values scatter about the glass's. So fast a quench leaves more disorder than a real glass has, and the composition may really crystallise or unmix. VASP then calculated the cells in r²SCAN at one k-point, without spin. A cell counts as relaxed if no force is over 0.15 eV/Å. For the moduli, our DFT code relaxed the atoms of this cell further, to a tolerance of 0.01 eV/Å, in r²SCAN at one k-point, at VASP's volume and with spin treated as in VASP. No atom moved by more than 0.06 Å. Our DFT code then relaxed the atoms again under each of six strains, at ±1%. A cell gives no moduli if an atom then moves by over 0.15 Å. One k-point is coarse for a metal, so a finer mesh could move the moduli either way. The moduli are Voigt's averages, an upper bound. Neighbours are counted within the mean of their solid-angle shells, and their means are over the atoms. The mean bond length is over all those pairs. The check against measurements used each kind of bond's median instead, and not this mean. The formation energy is from the elements' crystals and molecules, whose runs had their own cutoff and k-meshes, with no correction.", "check_against_measurements": {"summary": "Against measurements on amorphous metals, this method's mean error, and its root-mean-square error in a change, were: density 3% high and 9% (31 cases); Young's modulus 9% low and 17% (58 cases, and 2 with no value). Over amorphous materials of all sorts, they were 1% high and 2% for 50 bond lengths, and 1% high and 13% for 53 coordination numbers. No formation energy or thermal conductivity was compared. Magnetisations were compared almost only for alloys rich in Fe, Co and Ni. The spins start parallel, so a dilute alloy can keep a moment here and really be no ferromagnet, as Co₄₅Y₅₅ did, with 0.12 T. Moduli for which DFT relaxed the atoms under strain, as here, weren't compared with measurements. In those that were, a learned potential proposed how the atoms shift, which relaxes them less fully, and so gives stiffer values. So this record's method is probably further below measured moduli, on average, than that comparison shows.", "properties": {"density": {"bar": "missed, with an error in a change of 9%, against a bar of 5.5% and 80% for predicting no change", "least_change_taken_as_resolved": "10%"}, "Young's modulus": {"bar": "unchecked", "least_change_taken_as_resolved": "22%"}}}, "atoms_in_the_cell": {"Ni": 57, "Si": 8, "Zr": 35}, "density_g_per_cm3": 7.642, "youngs_modulus_gpa": 103.588, "mean_coordination": 12.06, "mean_bond_length_angstrom": 2.785, "formation_energy_ev_per_atom": -0.424, "bulk_modulus_gpa": 157.426, "shear_modulus_gpa": 37.253, "failures": [], "structure_from_the_learned_potential": {"cubic_cell_side_angstrom": 11.387, "positions_angstrom": {"Ni": [[1.405, 0.923, 9.257], [4.309, 7.735, 6.333], [6.001, 11.297, 0.238], [2.819, 1.18, 2.216], [10.03, 0.334, 11.244], [1.012, 5.117, 8.094], [4.082, 2.562, 0.598], [9.003, 2.545, 0.887], [5.295, 4.972, 9.068], [9.265, 8.58, 5.431], [6.042, 6.855, 10.857], [9.888, 4.802, 0.036], [0.545, 5.959, 5.612], [7.832, 1.087, 4.597], [6.509, 2.347, 0.847], [7.912, 1.124, 7.124], [4.831, 3.089, 2.735], [4.022, 4.258, 4.682], [11.01, 8.854, 9.853], [8.488, 6.506, 6.636], [11.032, 4.12, 4.145], [4.116, 9.98, 6.918], [8.589, 9.923, 10.531], [3.513, 5.088, 7.16], [4.642, 7.627, 1.568], [11.072, 10.422, 6.206], [7.091, 10.021, 4.19], [10.388, 4.437, 6.65], [1.761, 2.509, 0.237], [0.302, 2.713, 7.936], [4.043, 10.008, 1.71], [3.755, 0.853, 8.234], [6.494, 4.608, 3.579], [5.865, 2.636, 4.901], [2.953, 10.886, 3.95], [10.1, 0.01, 4.004], [8.967, 8.209, 8.553], [2.187, 7.139, 7.383], [11.165, 3.583, 1.698], [6.806, 8.724, 9.564], [3.949, 2.651, 6.49], [7.714, 4.54, 7.93], [2.714, 6.192, 2.0], [2.144, 9.129, 5.848], [1.035, 1.626, 4.177], [9.658, 2.331, 3.336], [9.226, 7.257, 2.07], [2.457, 8.479, 2.887], [6.748, 6.194, 1.623], [4.686, 9.181, 10.917], [11.108, 6.949, 0.101], [7.93, 10.445, 8.21], [1.686, 10.414, 1.625], [9.171, 9.298, 3.191], [2.924, 5.706, 9.469], [9.217, 2.784, 8.234], [5.35, 1.999, 10.131]], "Si": [[7.363, 2.573, 2.918], [0.735, 10.768, 10.817], [4.823, 5.959, 3.132], [8.689, 10.711, 5.875], [1.041, 7.119, 9.413], [9.836, 6.112, 4.862], [7.15, 6.552, 8.695], [3.493, 1.832, 4.39]], "Zr": [[3.332, 0.296, 11.085], [7.434, 7.193, 3.983], [0.496, 9.649, 3.978], [5.499, 10.763, 9.007], [4.451, 5.037, 0.369], [8.885, 4.777, 2.39], [0.28, 6.473, 2.703], [2.091, 9.709, 8.598], [1.615, 3.647, 5.924], [8.392, 0.182, 1.97], [10.812, 2.593, 10.34], [6.762, 9.027, 1.259], [1.944, 0.478, 6.41], [0.124, 1.047, 1.819], [8.195, 3.795, 5.409], [2.192, 3.727, 2.693], [2.319, 8.232, 0.228], [10.328, 1.74, 5.936], [5.383, 0.532, 2.693], [1.258, 4.995, 11.275], [2.706, 6.58, 4.807], [2.923, 3.129, 9.073], [10.406, 11.107, 8.529], [7.423, 4.293, 10.636], [9.995, 5.536, 8.904], [11.125, 7.947, 7.003], [7.9, 1.182, 10.109], [4.468, 7.538, 8.879], [5.578, 0.281, 5.875], [10.528, 9.328, 1.085], [4.733, 8.981, 4.095], [5.754, 5.578, 6.236], [6.044, 2.689, 7.862], [8.605, 7.233, 11.008], [6.84, 8.64, 6.761]]}}, "structure_relaxed_by_dft": {"cubic_cell_side_angstrom": 11.369, "positions_angstrom": {"Ni": [[1.379, 0.916, 9.263], [4.233, 7.798, 6.31], [5.974, 0.011, 0.216], [2.781, 1.099, 2.262], [10.08, 0.386, 11.136], [1.003, 5.044, 8.211], [4.1, 2.439, 0.742], [9.06, 2.555, 0.786], [5.308, 4.951, 9.109], [9.232, 8.617, 5.274], [5.94, 6.894, 10.858], [9.891, 5.004, 0.12], [0.521, 5.969, 5.554], [7.84, 1.065, 4.631], [6.517, 2.43, 0.905], [7.851, 1.166, 7.109], [4.839, 3.104, 2.829], [4.007, 4.21, 4.778], [10.99, 8.849, 9.75], [8.502, 6.542, 6.607], [11.029, 4.05, 4.159], [4.071, 9.998, 6.873], [8.562, 9.963, 10.509], [3.57, 4.991, 7.201], [4.718, 7.584, 1.673], [11.063, 10.399, 6.183], [7.133, 10.045, 4.181], [10.38, 4.434, 6.681], [1.779, 2.529, 0.263], [0.301, 2.648, 7.889], [4.044, 9.992, 1.706], [3.729, 0.859, 8.261], [6.55, 4.584, 3.649], [5.875, 2.595, 5.004], [2.985, 10.857, 4.023], [9.898, 11.14, 3.93], [8.924, 8.245, 8.507], [2.144, 6.985, 7.31], [11.219, 3.619, 1.686], [6.768, 8.737, 9.547], [3.876, 2.579, 6.506], [7.726, 4.594, 7.944], [2.753, 6.18, 1.975], [2.098, 9.077, 5.851], [1.051, 1.681, 4.159], [9.688, 2.229, 3.347], [9.281, 7.101, 1.935], [2.492, 8.465, 2.894], [6.762, 6.0, 1.547], [4.649, 9.196, 10.89], [11.135, 7.042, 0.042], [7.884, 10.464, 8.185], [1.68, 10.387, 1.625], [8.973, 9.16, 2.972], [2.966, 5.699, 9.498], [9.173, 2.794, 8.233], [5.339, 2.131, 10.167]], "Si": [[7.299, 2.523, 3.039], [0.764, 10.681, 10.801], [4.813, 5.792, 3.115], [8.674, 10.694, 5.952], [1.107, 7.139, 9.367], [9.808, 6.09, 4.829], [7.085, 6.593, 8.629], [3.491, 1.792, 4.406]], "Zr": [[3.319, 0.298, 11.068], [7.43, 7.115, 3.864], [0.514, 9.629, 3.931], [5.484, 10.772, 8.998], [4.496, 4.899, 0.406], [8.898, 4.614, 2.429], [0.277, 6.402, 2.677], [2.094, 9.715, 8.571], [1.599, 3.695, 5.96], [8.37, 0.284, 1.838], [10.801, 2.71, 10.272], [6.739, 9.102, 1.244], [1.907, 0.498, 6.441], [0.106, 1.053, 1.797], [8.176, 3.811, 5.481], [2.236, 3.731, 2.706], [2.338, 8.213, 0.248], [10.302, 1.688, 5.859], [5.374, 0.514, 2.713], [1.253, 5.028, 11.279], [2.725, 6.556, 4.754], [2.922, 3.135, 9.137], [10.413, 11.173, 8.519], [7.438, 4.315, 10.611], [10.011, 5.649, 8.9], [11.075, 7.927, 6.945], [7.872, 1.233, 10.051], [4.44, 7.541, 8.798], [5.567, 0.251, 5.885], [10.466, 9.343, 1.045], [4.782, 8.945, 4.053], [5.74, 5.665, 6.21], [5.984, 2.759, 7.862], [8.502, 7.269, 10.948], [6.844, 8.621, 6.704]]}}, "run_times": ["melt and quench on the learned potential PET-MAD-S 1.6, 6 runs (100 atoms): 6,919 to 8,693 s each on 4 vCPUs (AMD EPYC).", "tight r²SCAN relaxation in our DFT code, 6 runs (100 atoms): 33 to 129 s each on 16 vCPUs (AMD EPYC, Intel Xeon).", "r²SCAN relaxations in our DFT code at a strain of each sign, 17 runs (100 atoms): 52 to 262 s each on 16 vCPUs (AMD EPYC, Intel Xeon)."]}